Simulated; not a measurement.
{"formula": "Rb3Au3Sb2", "space_group": "R-3m", "property": "effective masses", "method": {"name": "r²SCAN+rVV10 without spin–orbit coupling or phonons, as the bare bands' conductivity masses, averaged over each edge's carriers at 300 K", "program": "The DFT code and BoltzTraP2 26.3.1", "known_error": "In our tests against HSE06 with spin–orbit coupling, r²SCAN's mean masses were 8% off for the electrons of 12 semiconductors and 13% off for the holes of nine, which were mostly too light."}, "notes": ["A carrier's mass is the harmonic mean over directions.", "The distance to the next band is the least at one k-point, among the states within 0.1 eV of the edge.", "Spin–orbit coupling on its heavy atoms can change the masses markedly.", "Coordinates of k are in the reciprocal axes of the conventional cell.", "The remaining notes are on the crystal's structure and ground state.", "The gap in r²SCAN+rVV10 is typically 20 to 30% too narrow, by our tests."], "structure": {"cell": {"a": 6.406, "c": 21.78}, "sites": [["Rb", "3a", 0, 0, 0], ["Rb", "6c", 0, 0, 0.4198], ["Au", "9d", 0.5, 0, 0.5], ["Sb", "6c", 0, 0, 0.255]], "relaxed_in": "r²SCAN+rVV10", "starting_structure": "a measured one from the Crystallography Open Database"}, "values": {"electron_mass_mₑ": 0.31, "electron_masses_by_direction_mₑ": {"in the ab plane": 0.23, "along c": 1.4}, "electron_density_of_states_mass_mₑ": 0.4, "effective_density_of_conduction_states_at_300_K_per_cm3": 6.4e+18, "conduction_bottom_at": "zone-boundary point k = (0, 0, 1.5)", "distance_to_the_next_conduction_band_eV": 0.63, "hole_mass_mₑ": 0.55, "hole_masses_by_direction_mₑ": {"in the ab plane": 0.79, "along c": 0.34}, "hole_density_of_states_mass_mₑ": 2.8, "effective_density_of_valence_states_at_300_K_per_cm3": 1.2e+20, "valence_top_at": "near k = (0.14, 0.43, 1)", "distance_to_the_next_valence_band_eV": 0.14}, "ground_state": {"method": "r²SCAN+rVV10", "program": "dft", "energy_above_hull_meV_per_atom": 0, "magnetic_order": "none"}, "run_times": {"this_property": ["r²SCAN+rVV10 single point with band energies, 2 runs (8 atoms, 50 k-points): 8 s (bands at 1 k-point) and 11 s (bands at 32 k-points) on 4 vCPUs (AMD EPYC).", "r²SCAN+rVV10 single point with band energies, 5 runs (8 atoms, 50 k-points): from 12 s (bands at 320 k-points) to 15 s (bands at 260 k-points) on 16 vCPUs (AMD EPYC), summing to 69 s.", "BoltzTraP2, band interpolation and Boltzmann transport (8 atoms, 4 bands, 711 irreducible k-points): 24 s on 4 vCPUs (Intel Xeon).", "Together these used 21 vCPU-minutes."]}}